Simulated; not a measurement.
{"formula": "InBO3", "space_group": "R-3c", "property": "Seebeck coefficient against doping and temperature", "of": {"carriers": "holes"}, "method": {"name": "Boltzmann equation at a constant relaxation time, on HSE06's bands with spin–orbit coupling, as our own script fitted them to its levels and r²SCAN's", "program": "The DFT code and BoltzTraP2 26.3.1"}, "notes": ["BoltzTraP2 interpolated the bands from 228 k-points that symmetry leaves distinct, and misses further points near the edges by about 1 meV.", "Each mass is that of one parabolic band with as many holes and the same conductivity or Seebeck coefficient.", "The values without an axis are for grains of all orientations side by side.", "While one sign of carrier conducts, the coefficient depends on how the relaxation time changes with energy, and not on its length. The second set of values has scattering in proportion to the density of states, which in doped crystals missed measurements by more, nearly always falling short, and sometimes had the wrong sign.", "Doping only moves the Fermi level in the static crystal's bands, which is crude at 10²¹ per cm³. Phonon drag and polarons are left out, and whether the crystal can be so doped or so heated isn't calculated.", "The remaining notes are on the crystal's structure and ground state.", "The gap in r²SCAN is typically 20 to 30% too narrow, by our tests."], "caution": "Some of these results are doubtful; see the notes after them.", "structure": {"cell": {"a": 4.841, "c": 15.511}, "sites": [["In", "6b", 0, 0, 0], ["B", "6a", 0, 0, 0.25], ["O", "18e", 0.2844, 0, 0.25]], "relaxed_in": "r²SCAN", "starting_structure": "a measured one from the Crystallography Open Database"}, "values": {"net_doping_per_cm3": [1e+18, 1e+19, 1e+20, 1e+21], "seebeck_coefficient_microvolt_per_K": {"300 K": [724, 526, 330, 151], "600 K": [803, 605, 407, 212], "900 K": [838, 640, 441, 244]}, "seebeck_coefficient_with_scattering_by_density_of_states_microvolt_per_K": {"300 K": [661, 463, 269, 110], "600 K": [768, 570, 373, 190], "900 K": [819, 621, 423, 231]}, "seebeck_coefficient_by_axis_microvolt_per_K": {"a": {"300 K": [725, 527, 331, 153], "600 K": [804, 606, 408, 213], "900 K": [838, 640, 442, 244]}, "c": {"300 K": [716, 518, 322, 144], "600 K": [798, 599, 402, 208], "900 K": [835, 637, 439, 242]}}, "conductivity_over_relaxation_time_1e18_per_ohm_m_s": {"300 K": [0.017, 0.17, 1.7, 16], "600 K": [0.015, 0.15, 1.5, 15], "900 K": [0.014, 0.14, 1.4, 13]}, "conductivity_over_relaxation_time_by_axis_1e18_per_ohm_m_s": {"a": {"300 K": [0.022, 0.22, 2.2, 21], "600 K": [0.019, 0.19, 1.9, 19], "900 K": [0.018, 0.18, 1.8, 17]}, "c": {"300 K": [0.008, 0.08, 0.79, 7.2], "600 K": [0.0067, 0.067, 0.67, 6.4], "900 K": [0.006, 0.06, 0.6, 5.8]}}, "fermi_level_below_the_valence_band_top_eV": {"300 K": [-0.15, -0.09, -0.03, 0.05], "600 K": [-0.36, -0.24, -0.12, 0.01], "900 K": [-0.59, -0.41, -0.23, -0.04]}, "conductivity_mass_in_electron_masses": {"300 K": [1.6, 1.6, 1.7, 1.7], "600 K": [1.9, 1.9, 1.9, 1.9], "900 K": [2.0, 2.0, 2.1, 2.1]}, "seebeck_mass_in_electron_masses": {"300 K": [6.0, 6.0, 6.0, 6.2], "600 K": [5.5, 5.5, 5.5, 5.3], "900 K": [4.8, 4.8, 4.8, 4.6]}, "highest_power_factor_over_relaxation_time_1e10_W_per_m_K2_s": {"300 K": 37, "600 K": 66, "900 K": 79}, "doping_at_that_power_factor_per_cm3": {"300 K": 1e+21, "600 K": 1e+21, "900 K": 1e+21}, "seebeck_coefficient_at_that_power_factor_microvolt_per_K": {"300 K": 151, "600 K": 212, "900 K": 244}, "gap_of_these_bands_eV": 4.7}, "ground_state": {"method": "r²SCAN", "program": "dft", "energy_above_hull_meV_per_atom": 0, "magnetic_order": "none"}, "notes_on_the_results": {"notes": ["The bands are r²SCAN's, corrected by a fit to HSE06's own levels at 51 k-points. Near the edges the fit misses a point that is left out of it by about 3 meV, on average.", "The bands have a gap of 4.70 eV, against a gap of 3.58 eV in r²SCAN with spin–orbit coupling.", "Within 0.3 eV of their top, the valence bands have maxima at the zone-boundary point k = (0, 0.5, 1) (3 valleys). Here k is in the reciprocal axes of the conventional cell. Valleys with a barrier of under 15 meV between them count as one.", "The highest power factor is sought among the dopings of 10¹⁷ to 10²¹ per cm³ that give the coefficient the carriers' own sign, and leave the Fermi level within 0.5 eV of the gap. At 300, 600 and 900 K it is still rising at one of those limits."], "on_the_method": {"known_error": "In our only tests with gaps over 1 eV in r²SCAN, on three oxides and TiCoSb, whose gaps reach 2.2 eV, it fell short of all 14 measured coefficients, typically by a third."}}, "run_times": {"this_property": ["r²SCAN+SOC single point with band energies, 3 runs (10 atoms, 108 k-points): from 8 s (bands at 49 k-points) to 16 s (bands at 186 k-points) on 16 vCPUs (AMD EPYC), summing to 33 s.", "r²SCAN+SOC single point with band energies (10 atoms, 108 k-points, bands at 13 k-points): 10 s on 4 vCPUs (AMD EPYC).", "Gaussian-process model of a hybrid's correction to the bands, 3 runs: 1 s each on 4 vCPUs, summing to 3 s.", "HSE06+SOC single point with band energies, 2 runs (10 atoms, 4×4×4 k-mesh, light settings): 63 s (bands at 17 k-points) and 90 s (bands at 21 k-points) on 16 vCPUs (AMD EPYC).", "BoltzTraP2, band interpolation and Boltzmann transport (10 atoms, 6 bands, 228 irreducible k-points): 6 s on 4 vCPUs (Intel Xeon).", "BoltzTraP2, band interpolation and search for valleys (10 atoms, 6 bands, 228 irreducible k-points): 3 s on 4 vCPUs (Intel Xeon).", "Together these used 51 vCPU-minutes."]}}